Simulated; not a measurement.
{"formula": "La2Cu4ZnSi3", "space_group": "P-4m2", "property": "electric field gradients and quadrupole couplings", "method": {"name": "r²SCAN", "program": "dft", "known_error": "In our tests on 74 crystals, 83 quadrupole couplings of various elements lay typically 10% from the measured ones, and within 25% four times in five, though small ones can be far off."}, "notes": ["The gradients are for atoms at rest. Vzz is the tensor's principal value of largest size. A coupling is the size of eQVzz/h, for the isotope's tabulated quadrupole moment Q (Stone, IAEA, INDC(NDS)-0833, 2021). A site's number counts its element's sites in the structure's order."], "caution": "Some of these results are doubtful; see the notes after them.", "values": {"sites": {"La": {"Vzz_1e21_V_per_m2": 6.63, "asymmetry": 0.55, "isotope": "139La", "quadrupole_coupling_size_MHz": 33.0, "highest_NQR_line_MHz": 6.86}, "Cu1": {"Vzz_1e21_V_per_m2": -1.63, "asymmetry": 0.0, "Vzz_axis": "along c", "isotope": "63Cu", "quadrupole_coupling_size_MHz": 8.68, "highest_NQR_line_MHz": 4.34}, "Cu2": {"Vzz_1e21_V_per_m2": -1.22, "asymmetry": 0.0, "Vzz_axis": "along c", "isotope": "63Cu", "quadrupole_coupling_size_MHz": 6.51, "highest_NQR_line_MHz": 3.25}, "Cu3": {"Vzz_1e21_V_per_m2": 1.92, "asymmetry": 0.02, "Vzz_axis": "at right angles to c", "isotope": "63Cu", "quadrupole_coupling_size_MHz": 10.2, "highest_NQR_line_MHz": 5.1}, "Zn": {"Vzz_1e21_V_per_m2": -1.72, "asymmetry": 0.0, "isotope": "67Zn", "quadrupole_coupling_size_MHz": 5.07, "highest_NQR_line_MHz": 1.52}, "Si1": {"Vzz_1e21_V_per_m2": -3.3, "asymmetry": 0.0}, "Si2": {"Vzz_1e21_V_per_m2": 1.07, "asymmetry": 0.27}}}, "structure": {"cell": {"a": 4.168, "c": 9.927}, "sites": [["La", "2g", 0, 0.5, 0.2433], ["Cu", "1a", 0, 0, 0], ["Cu", "1b", 0.5, 0.5, 0], ["Cu", "2g", 0, 0.5, 0.6298], ["Zn", "1c", 0.5, 0.5, 0.5], ["Si", "1d", 0, 0, 0.5], ["Si", "2g", 0, 0.5, 0.872]], "relaxed_in": "r²SCAN", "starting_structure": "a calculated one from the Alexandria database"}, "ground_state": {"method": "r²SCAN", "program": "dft", "energy_above_hull_meV_per_atom": 16, "magnetic_order": "none"}, "notes_on_the_results": {"notes": ["By Löwdin's projections, Cu1's d orbitals hold 9.67 electrons, and dxy + dx²−y² − (dxz + dyz)/2 − dz² is +0.03, with z along the axis of Vzz; Cu2's d orbitals hold 9.67 electrons, and dxy + dx²−y² − (dxz + dyz)/2 − dz² is +0.01, with z along the axis of Vzz; Cu3's d orbitals hold 9.69 electrons, and dxy + dx²−y² − (dxz + dyz)/2 − dz² is −0.02, with z along the axis of Vzz. These counts move charge from anions to cations, so they compare only between sites with like neighbours, and to about 0.03 electron. A positive imbalance makes Vzz more positive, but uneven p orbitals, which aren't counted, often outweigh it.", "At La, Zn, Si1 and Si2, a coarser mesh of k-points may change the gradient by up to a quarter, or by 0.04 × 10²¹ V/m² where it is small."]}, "run_times": {"this_property": ["r²SCAN single point with electric field gradients, 2 runs (10 atoms): 27 s (1,152 k-points) and 36 s (2,352 k-points) on 16 vCPUs (AMD EPYC).", "r²SCAN single point (10 atoms, 576 k-points): 55 s on 4 vCPUs (AMD EPYC).", "Together these used 20 vCPU-minutes."]}}